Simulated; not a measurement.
{"formula": "Sc6PdP2Se3", "space_group": "C2/m", "property": "plasma frequency and Fermi velocity", "method": {"name": "r²SCAN", "program": "The DFT code and BoltzTraP2 26.3.1", "known_error": "In our tests on 28 metals, its plasma frequencies missed the measured ones by 13% in the median and were mostly too high, most of all in the magnets Fe and FeSn, at 1.7 and 2.6 times the measured."}, "notes": ["BoltzTraP2 interpolated the bands from 1897 irreducible k-points. The sums over the Fermi surface are at 300 K, without spin–orbit coupling. The plasma frequency is Drude's, unscreened. All electrons are taken to have one mean free path λ, which isn't calculated. Correlations that make electrons heavier are left out."], "structure": {"cell": {"a": 16.749, "b": 3.788, "c": 7.718, "beta": 103.64}, "sites": [["Sc", "4i", 0.1676, 0, 0.0996], ["Sc", "4i", 0.1728, 0, 0.5715], ["Sc", "4i", 0.4944, 0, 0.7533], ["Pd", "2a", 0, 0, 0], ["P", "4i", 0.3331, 0, 0.6657], ["Se", "2c", 0, 0, 0.5], ["Se", "4i", 0.3338, 0, 0.1675]], "relaxed_in": "r²SCAN", "starting_structure": "a calculated one from the Alexandria database"}, "values": {"plasma_frequency_eV": 2.64, "rms_fermi_velocity_1e5_m_per_s": 3.25, "resistivity_times_mean_free_path_1e-16_ohm_m2": 24.5, "lowest_plasma_frequency_eV": 2.16, "highest_plasma_frequency_eV": 3.03, "resistivity_times_mean_free_path_along_best_axis_1e-16_ohm_m2": 20.8, "resistivity_times_mean_free_path_along_worst_axis_1e-16_ohm_m2": 31.8}, "ground_state": {"method": "r²SCAN", "program": "dft", "energy_above_hull_meV_per_atom": 77, "magnetic_order": "none"}, "notes_on_the_results": {"notes": ["The plasma frequency is 3.03 eV along b, 2.66 at 3° from c and 2.16 at 3° from the normal to the bc plane, with a root mean square of 2.64. On their own k-mesh, these sums have 0.50 states per eV and atom at the Fermi level.", "The resistivity times λ is 20.8 × 10⁻¹⁶ Ω m² along b, 23.4 along c and 31.8 normal to the bc plane, with a harmonic mean of 24.5."]}, "run_times": {"this_property": ["r²SCAN single point with band energies, 8 runs (12 atoms, 192 k-points): from 21 s (bands at 320 k-points) to 42 s (bands at 948 k-points) on 16 vCPUs (Intel Xeon), summing to 4.2 min.", "BoltzTraP2, band interpolation and Boltzmann transport, 4 runs (12 atoms, 4 bands): from 2 s (86 irreducible k-points) to 15 s (1,897 irreducible k-points) on 4 vCPUs (AMD EPYC), summing to 23 s.", "Together these used 69 vCPU-minutes."]}}